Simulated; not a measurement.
{"formula": "Cu3AsS4", "space_group": "I-42m", "property": "relaxed structure and formation energy", "method": {"name": "r²SCAN", "program": "dft", "known_error": "On compounds other than oxides and halides in our tests, it missed measured formation enthalpies by 0.06 eV per atom and volumes by 1.6% on average. Its competing phases and elements may have used one too. Put on one zero, their energies agreed within 0.13 meV per atom in nine of ten, but about one magnetic run in fifty ended in another state."}, "notes": ["A learned potential took the relaxation's first steps, and DFT finished it. No distortion of lower symmetry was looked for, except any that an order of spins or orbitals brings, so the crystal may be unstable against one.", "The hull is built from a list of measured and predicted phases of these elements, in the same method. Most of those were relaxed by a learned potential and then loosely by DFT, which in a few left the potential's cell as it was.", "In our tests the cohesive energies of 22 transition metals missed by 0.4 eV per atom on average, and a compound carries its elements' errors in proportion.", "A label such as Cu1 counts that element's sites, in the structure's order.", "The formation energy is relative to fcc Cu, black As (not its usual form) and orthorhombic S₈.", "r²SCAN puts Cu's and Ag's filled d levels too high, so such a compound's gap is typically 0.6 to 1.1 eV too narrow, and can close."], "caution": "Some of these results are doubtful; see the notes after them.", "structure": {"cell": {"a": 5.259, "c": 10.481}, "sites": [["Cu", "2a", 0, 0, 0], ["Cu", "4d", 0, 0.5, 0.25], ["As", "2b", 0, 0, 0.5], ["S", "8i", 0.2531, 0.2531, 0.1258]], "relaxed_in": "r²SCAN", "before_relaxation": {"source": "a calculated one from the Materials Cloud three-dimensional crystals database, as copied in the data set Massive Atomic Diversity", "space_group": "I-42m", "cell": {"a": 5.232, "c": 10.407}, "sites": [["Cu", "2a", 0, 0, 0], ["Cu", "4d", 0, 0.5, 0.25], ["As", "2b", 0, 0, 0.5], ["S", "8i", 0.2479, 0.2479, 0.1278]]}}, "values": {"formation_energy_eV_per_atom": -0.285, "energy_above_hull_meV_per_atom": 22, "cohesive_energy_eV_per_atom": 3.58, "band_gap_eV": 0.0, "states_at_fermi_level_per_eV_per_atom": 0.03, "unenhanced_sommerfeld_coefficient_mJ_per_K2_per_mol_of_atoms": 0.08, "density_g_per_cm3": 4.51, "volume_Å3_per_atom": 18.12, "magnetic_order": "none", "dimensions_of_bonding": 3, "is_polar": false, "nearest_neighbours_Å": {"As–S": 2.26, "Cu–S": 2.27}, "neighbours": {"Cu1": "4 S at 2.30 Å [CuS₄ tetrahedron]", "Cu2": "4 S at 2.27 Å [CuS₄ tetrahedron]", "As": "4 S at 2.26 Å [AsS₄ tetrahedron]", "S": "1 As at 2.26 Å and 3 Cu (2 at 2.27 and 1 at 2.30 Å)"}, "shortest_distances_of_other_pairs_Å": {"Cu–Cu": 3.71}, "lowest_mixture_of_other_formulas": [{"formula": "Cu9As4S12", "space_group": "R3", "share_of_atoms": 0.781, "formation_energy_eV_per_atom": -0.323, "structure_is_by_analogy": true}, {"formula": "CuS", "space_group": "R-3m", "share_of_atoms": 0.188, "formation_energy_eV_per_atom": -0.293, "structure_is_from": "our own calculations"}, {"formula": "S", "share_of_atoms": 0.031}], "energy_above_that_mixture_meV_per_atom": 22}, "measured": ["Measured: band gap 1.2 eV.", "Measured: density 4.478 g/cm³ (luzonite, 299 K, X-ray diffraction).", "Measured: density 4.4 g/cm³ (luzonite).", "Measured: density 4.4 g/cm³ (luzonite, specific gravity of mineral).", "Measured on Cu3AsS4 (phase not stated): formation enthalpy -172.2 kJ/mol (298 K, EMF).", "Measured on Cu3AsS4 (Pmn21): formation enthalpy -172.2 kJ/mol (powder, 298 K, EMF).", "Measured on Cu3AsS4 (Pmn21): volume 18.37 Å³/atom (diffraction).", "Measured on Cu3AsS4 (Pmn21): volume 18.27 Å³/atom (diffraction)."], "notes_on_the_results": {"notes": ["The states at the Fermi level are averaged over about 0.1 eV. Its bands overlap so little that this average may be what gives it most of them, so they and the Sommerfeld coefficient are only rough.", "Through its 4 S, each Cu shares corners with 8 Cu (Cu–S–Cu 109 to 110°) and 4 As. Through its 4 S, As shares corners with 12 Cu.", "The CuS in the mixture lies 8 meV per atom below a measured form, which is in space group P6_3/mmc (COD 9009723).", "Another structure of this formula, a measured one (COD 9014599) in space group Pmn2_1, lies 2 meV per atom above the crystal, which counts as a tie, and has nearly the same volume.", "The relaxed crystal is itself among the listed phases, one built by analogy with a form of Cu₃SbS₄.", "No lower state came from starting with parallel spins.", "Any gap is under 0.05 eV, as the valence and conduction bands touch or nearly do. They are at most 0.01 eV apart."]}, "run_times": {"relaxation_and_ground_state": ["r²SCAN single point, 6 runs (8 atoms): from 9 s (245 k-points, light settings) to 17 s (75 k-points, spin-polarised) on 4 vCPUs, summing to 75 s.", "r²SCAN relaxation (8 atoms, 245 k-points, 5 steps): 10 s on 4 vCPUs (AMD EPYC 9R45).", "r²SCAN single point with band energies, 2 runs (8 atoms, 400 k-points): 16 s (bands at 14 k-points) and 31 s (bands at 153 k-points) on 4 vCPUs (AMD EPYC).", "r²SCAN single point with band energies (8 atoms, 400 k-points, bands at 463 k-points): 16 s on 16 vCPUs (AMD EPYC).", "Together these used 13 vCPU-minutes."]}}